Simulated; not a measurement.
{"formula": "In2TeS2", "space_group": "I4_1md", "property": "surface energy and band edges", "of": {"face": "(0 0 1)", "terminations": ["Te, with 2 S at 1.54 Å beneath it as cut", "2 In, with 2 S at 0.27 Å beneath it as cut"]}, "method": {"name": "r²SCAN+rVV10 on a slab", "program": "dft"}, "notes": ["The cut breaks 3.5 In–S (2.47 Å) bonds per nm², for the two new faces together.", "The slab's two sides differ, so its energy and stress are their means, and any pair of numbers is in the order of the terminations.", "The slab is bare and stoichiometric. A learned potential (PET-OMat) chose its cut.", "The values leave out spin–orbit coupling.", "The remaining notes are on the crystal's structure and ground state.", "The gap in r²SCAN+rVV10 is typically 20 to 30% too narrow, by our tests."], "caution": "Some of these results are doubtful; see the notes after them.", "values": {"mean_surface_energy_J_per_m2": null, "ionisation_energy_eV": null, "electron_affinity_eV": null}, "structure": {"cell": {"a": 7.53, "c": 10.926}, "sites": [["In", "8b", 0, 0.2286, 0], ["Te", "4a", 0, 0, 0.5843], ["S", "8b", 0, 0.2555, 0.2255]], "relaxed_in": "r²SCAN+rVV10", "starting_structure": "a calculated one, made by putting other elements into a structure from the Materials Project or the Crystallography Open Database and relaxing it with the learned potential PET-OMat", "slab": {"atoms": 40, "thickness_A": 21.9, "surface_cell": {"a": 7.53, "b": 7.53, "gamma": 90.0}}}, "ground_state": {"method": "r²SCAN+rVV10", "program": "dft", "energy_above_hull_meV_per_atom": 35, "magnetic_order": "none"}, "notes_on_the_results": {"notes": ["As cut, the slab has an electric field inside, from a polar cut or from charge that passes between its sides, and it wasn't relaxed. Another termination of this face needn't have one. Such a field tilts a slab's levels, and makes its energy depend on its thickness. So its figures are unreliable, and none is given as a value."], "on_the_method": {"known_error": "None applies, since it gives no value."}}, "run_times": {"this_property": ["The learned potential PET-OMat, first guess at the structure, which DFT may not use (10 atoms): 7 s on 4 vCPUs (AMD EPYC).", "The learned potential PET-OMat, screening and relaxations of candidate slabs, 3 runs (at most 128 atoms): from 87 s (1 face) to 5.2 min (12 faces) on 16 vCPUs, summing to 8.1 min.", "r²SCAN+rVV10 single point, 21 runs: from 13 s (20 atoms, 30 k-points) to 7.9 min (80 atoms, 40 k-points, cell with vacuum) on 16 vCPUs, summing to 48 min.", "r²SCAN+rVV10 single point, 5 runs: from 9 s (10 atoms, 45 k-points) to 26 s (30 atoms, 4 k-points, cell with vacuum) on 4 vCPUs (AMD EPYC), summing to 78 s.", "r²SCAN+rVV10 relaxation in a fixed cell, 8 runs (cell with vacuum): from 43 s (30 atoms, 9 k-points, 7 steps) to 7.5 min (80 atoms, 15 k-points, 10 steps) on 16 vCPUs (AMD EPYC), summing to 26 min.", "r²SCAN+rVV10 single point with band energies, 2 runs (cell with vacuum): 59 s (40 atoms, 9 k-points, bands at 20 k-points) and 10 min (80 atoms, 40 k-points, bands at 17 k-points) on 16 vCPUs (AMD EPYC).", "r²SCAN+rVV10 single point with band energies (10 atoms, 3×3×3 k-mesh, bands at 1 k-point): 6 s on 4 vCPUs (AMD EPYC).", "HSE06 single point with band energies (10 atoms, 3×3×3 k-mesh, bands at 1 k-point): 22 s on 16 vCPUs (AMD EPYC).", "HSE06 single point, 2 runs (60 atoms, 6 k-points, cell with vacuum): 66 to 92 min each on 32 vCPUs (AMD EPYC).", "HSE06 single point (30 atoms, 4 k-points, cell with vacuum): 13 min on 16 vCPUs (Intel Xeon).", "Together these used 113 vCPU-hours.", "These runs were for 5 cuts of its faces together."]}}